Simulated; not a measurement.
{"material": "amorphous Dy₀.₉Si₀.₁O₁.₃₃N₀.₁₅ on 4H-SiC", "family": "amorphous insulators on GaN and silicon carbide", "design": {"channel": "4H-SiC", "host": "Dy", "guest": "Si", "share": 0.1, "nitrogen": 0.1}, "what": "one periodic stack of amorphous Dy₀.₉Si₀.₁O₁.₃₃N₀.₁₅ and 4H-SiC(0001), with two interfaces", "formula": "Dy35C120H24N7O62Si124", "method": "Quenched from the melt with the learned potential PET-MAD, and partly relaxed in r²SCAN (our DFT code) with the channel's inner planes held. The barriers use this stack's line-up, HSE06 edges for the channel, and dielectric-dependent PBE0 edges for the vibrating glass. The channel is two mirrored halves, whose backs are capped with hydrogen and face each other across a gap.", "check_against_measurements": {"summary": "Barriers for holes were compared with 18 photoemission values from three groups, mostly of simple oxides on GaN. A change of insulator within one group's values was 0.63 eV off, against 1.03 eV for predicting no change, but among the metal oxides alone it was hardly better than predicting no change. Barriers for electrons failed the same check (1.6 eV off, no better than no change), and oxynitrides, the interface's own dipole and the other properties are unchecked.", "properties": {"barrier for holes": {"bar": "missed, with an error in a change of 0.63 eV, where 0.5 was allowed and predicting no change gives 1.03", "least_change_taken_as_resolved": "0.65 eV"}}, "failed": {"barrier for electrons": "an error in a change of 1.63 eV, against a bar of 0.50 and 1.60 for predicting no change"}}, "known_limit": "Against 12 measured cases on GaN and SiC, ten of this method's conduction edges were within about 0.8 eV, as often high as low. MgO's was about 3 eV too low, and that of an oxide of Al and Ti 1.5 eV too high. So a change in the barrier for electrons between insulators was no better than predicting none. Where our DFT code holds a lanthanide's 4f shell in the core, it uses pslibrary's PAW files with an added f projector. That projector was set by agreement with VASP, so a repeat in VASP isn't wholly independent.", "caveats": ["The learned potential treated Dy as Y. DFT has Dy with its 4f shell in the core, so the edges leave out any 4f levels.", "By our own rule, a cell is partly crystallised if its cations' strongest Bragg peak is over half a perfect crystal's. Glassy ones have 0.15 to 0.4 of it, and some lie between.", "The hybrid's gaps of these glasses can miss those of real films by about 2 eV either way. Silica's is 9.9 eV against a measured 8.9 (Afanas'ev and Stesmans, 2000), and MgO's barriers on GaN are 2.3 eV for holes and 0.1 for electrons, against a measured 1.2 and 2.8 (Supardan and colleagues, 2019)."], "quench_ps": 13.8, "partly_crystallised": false, "strongest_bragg_peak_of_the_cations": 0.21, "barriers_ev": {"electrons": 0.436, "holes": 1.164}, "r2scan_gap_at_one_k_point_ev": 1.501, "largest_force_left_ev_angstrom": 0.023, "structure_from_learned_potential": {"lattice_angstrom": [[9.228, 5.328, 0.0], [-9.228, 5.328, 0.0], [0.0, 0.0, 46.7]], "sites_fractional": [["Si", 0.0012, 0.5067, 0.5906], ["Si", 0.1637, 0.8387, 0.5871], ["Si", 0.001, 0.0083, 0.5869], ["Si", 0.1698, 0.3437, 0.5866], ["Si", 0.3331, 0.6686, 0.5851], ["Si", 0.3356, 0.178, 0.5895], ["Si", 0.4994, 0.513, 0.5851], ["Si", 0.6735, 0.8421, 0.5887], ["Si", 0.5012, 0.0052, 0.5793], ["Si", 0.6711, 0.3382, 0.5865], ["Si", 0.8254, 0.6634, 0.5873], ["Si", 0.8363, 0.1731, 0.5871], ["C", 0.168, 0.6734, 0.5741], ["C", 0.3337, 0.0078, 0.5747], ["C", 0.1699, 0.1742, 0.5741], ["C", 0.3327, 0.5051, 0.5713], ["C", 0.5025, 0.8376, 0.5741], ["C", 0.5023, 0.3416, 0.5747], ["C", 0.6666, 0.6744, 0.5729], ["C", 0.835, 0.0063, 0.5732], ["C", 0.6681, 0.1707, 0.5726], ["C", 0.8353, 0.503, 0.5734], ["C", 0.9965, 0.8361, 0.5742], ["C", 0.0019, 0.3403, 0.5741], ["Si", 0.1656, 0.6668, 0.5334], ["Si", 0.3326, 0.0015, 0.5326], ["Si", 0.1672, 0.1683, 0.5333], ["Si", 0.3326, 0.5002, 0.5319], ["Si", 0.5008, 0.8335, 0.5324], ["Si", 0.5003, 0.3352, 0.5334], ["Si", 0.6672, 0.6683, 0.5328], ["Si", 0.834, 0.0009, 0.5331], ["Si", 0.6677, 0.1679, 0.5319], ["Si", 0.8342, 0.5008, 0.5333], ["Si", 0.9986, 0.833, 0.5334], ["Si", 0.0006, 0.3348, 0.5336], ["C", 0.1667, 0.5, 0.5195], ["C", 0.3333, 0.8333, 0.5195], ["C", 0.1667, 1.0, 0.5195], ["C", 0.3333, 0.3333, 0.5195], ["C", 0.5, 0.6667, 0.5195], ["C", 0.5, 0.1667, 0.5195], ["C", 0.6667, 0.5, 0.5195], ["C", 0.8333, 0.8333, 0.5195], ["C", 0.6667, 1.0, 0.5195], ["C", 0.8333, 0.3333, 0.5195], ["C", 0.0, 0.6667, 0.5195], ["C", 0.0, 0.1667, 0.5195], ["Si", 0.1667, 0.5, 0.479], ["Si", 0.3333, 0.8333, 0.479], ["Si", 0.1667, 1.0, 0.479], ["Si", 0.3333, 0.3333, 0.479], ["Si", 0.5, 0.6667, 0.479], ["Si", 0.5, 0.1667, 0.479], ["Si", 0.6667, 0.5, 0.479], ["Si", 0.8333, 0.8333, 0.479], ["Si", 0.6667, 1.0, 0.479], ["Si", 0.8333, 0.3333, 0.479], ["Si", 0.0, 0.6667, 0.479], ["Si", 0.0, 0.1667, 0.479], ["C", 0.1667, 0.6667, 0.4655], ["C", 0.3333, 0.0, 0.4655], ["C", 0.1667, 0.1667, 0.4655], ["C", 0.3333, 0.5, 0.4655], ["C", 0.5, 0.8333, 0.4655], ["C", 0.5, 0.3333, 0.4655], ["C", 0.6667, 0.6667, 0.4655], ["C", 0.8333, 0.0, 0.4655], ["C", 0.6667, 0.1667, 0.4655], ["C", 0.8333, 0.5, 0.4655], ["C", 0.0, 0.8333, 0.4655], ["C", 0.0, 0.3333, 0.4655], ["Si", 0.1667, 0.6667, 0.4251], ["Si", 0.3333, 0.0, 0.4251], ["Si", 0.1667, 0.1667, 0.4251], ["Si", 0.3333, 0.5, 0.4251], ["Si", 0.5, 0.8333, 0.4251], ["Si", 0.5, 0.3333, 0.4251], ["Si", 0.6667, 0.6667, 0.4251], ["Si", 0.8333, 0.0, 0.4251], ["Si", 0.6667, 0.1667, 0.4251], ["Si", 0.8333, 0.5, 0.4251], ["Si", 0.0, 0.8333, 0.4251], ["Si", 0.0, 0.3333, 0.4251], ["C", 1.0, 0.5, 0.4117], ["C", 0.1667, 0.8333, 0.4117], ["C", 0.0, 0.0, 0.4117], ["C", 0.1667, 0.3333, 0.4117], ["C", 0.3333, 0.6667, 0.4117], ["C", 0.3333, 0.1667, 0.4117], ["C", 0.5, 0.5, 0.4117], ["C", 0.6667, 0.8333, 0.4117], ["C", 0.5, 1.0, 0.4117], ["C", 0.6667, 0.3333, 0.4117], ["C", 0.8333, 0.6667, 0.4117], ["C", 0.8333, 0.1667, 0.4117], ["Si", 1.0, 0.5, 0.3712], ["Si", 0.1667, 0.8333, 0.3712], ["Si", 0.0, 0.0, 0.3712], ["Si", 0.1667, 0.3333, 0.3712], ["Si", 0.3333, 0.6667, 0.3712], ["Si", 0.3333, 0.1667, 0.3712], ["Si", 0.5, 0.5, 0.3712], ["Si", 0.6667, 0.8333, 0.3712], ["Si", 0.5, 1.0, 0.3712], ["Si", 0.6667, 0.3333, 0.3712], ["Si", 0.8333, 0.6667, 0.3712], ["Si", 0.8333, 0.1667, 0.3712], ["C", 0.1667, 0.6667, 0.3576], ["C", 0.3333, 0.0, 0.3576], ["C", 0.1667, 0.1667, 0.3576], ["C", 0.3333, 0.5, 0.3576], ["C", 0.5, 0.8333, 0.3576], ["C", 0.5, 0.3333, 0.3576], ["C", 0.6667, 0.6667, 0.3576], ["C", 0.8333, 0.0, 0.3576], ["C", 0.6667, 0.1667, 0.3576], ["C", 0.8333, 0.5, 0.3576], ["C", 0.0, 0.8333, 0.3576], ["C", 0.0, 0.3333, 0.3576], ["H", 0.1667, 0.6667, 0.3347], ["H", 0.3333, 0.0, 0.3347], ["H", 0.1667, 0.1667, 0.3347], ["H", 0.3333, 0.5, 0.3347], ["H", 0.5, 0.8333, 0.3347], ["H", 0.5, 0.3333, 0.3347], ["H", 0.6667, 0.6667, 0.3347], ["H", 0.8333, 0.0, 0.3347], ["H", 0.6667, 0.1667, 0.3347], ["H", 0.8333, 0.5, 0.3347], ["H", 0.0, 0.8333, 0.3347], ["H", 0.0, 0.3333, 0.3347], ["Si", 0.0054, 0.4982, 0.9996], ["Si", 0.1652, 0.831, 0.9994], ["Si", 0.9981, 0.9953, 0.9986], ["Si", 0.1627, 0.3277, 0.0008], ["Si", 0.3301, 0.6689, 0.9995], ["Si", 0.3344, 0.1665, 0.9985], ["Si", 0.491, 0.5011, 0.9994], ["Si", 0.6654, 0.8329, 0.9986], ["Si", 0.5012, 0.0026, 0.0011], ["Si", 0.6684, 0.3348, 0.0004], ["Si", 0.8297, 0.6631, 0.0004], ["Si", 0.8323, 0.1682, 0.9999], ["C", 0.1646, 0.6667, 0.0139], ["C", 0.3322, 0.0, 0.013], ["C", 0.1658, 0.1618, 0.0126], ["C", 0.3275, 0.4986, 0.0137], ["C", 0.5012, 0.8344, 0.0132], ["C", 0.4994, 0.3353, 0.0122], ["C", 0.6629, 0.6652, 0.0125], ["C", 0.833, 0.9995, 0.0121], ["C", 0.6675, 0.169, 0.014], ["C", 0.8358, 0.4997, 0.013], ["C", 0.9969, 0.8305, 0.0129], ["C", 0.9988, 0.3308, 0.0139], ["Si", 0.1662, 0.6667, 0.0539], ["Si", 0.3329, 1.0, 0.0536], ["Si", 0.1665, 0.1653, 0.0535], ["Si", 0.3323, 0.4998, 0.0539], ["Si", 0.5004, 0.8334, 0.0537], ["Si", 0.4996, 0.3336, 0.0534], ["Si", 0.6657, 0.6665, 0.0536], ["Si", 0.8333, 0.9998, 0.0533], ["Si", 0.6671, 0.1672, 0.0542], ["Si", 0.8342, 0.5001, 0.0538], ["Si", 0.9995, 0.833, 0.0536], ["Si", 0.9999, 0.3331, 0.0541], ["C", 0.1667, 0.5, 0.0673], ["C", 0.3333, 0.8333, 0.0673], ["C", 0.1667, 1.0, 0.0673], ["C", 0.3333, 0.3333, 0.0673], ["C", 0.5, 0.6667, 0.0673], ["C", 0.5, 0.1667, 0.0673], ["C", 0.6667, 0.5, 0.0673], ["C", 0.8333, 0.8333, 0.0673], ["C", 0.6667, 1.0, 0.0673], ["C", 0.8333, 0.3333, 0.0673], ["C", 0.0, 0.6667, 0.0673], ["C", 0.0, 0.1667, 0.0673], ["Si", 0.1667, 0.5, 0.1078], ["Si", 0.3333, 0.8333, 0.1078], ["Si", 0.1667, 1.0, 0.1078], ["Si", 0.3333, 0.3333, 0.1078], ["Si", 0.5, 0.6667, 0.1078], ["Si", 0.5, 0.1667, 0.1078], ["Si", 0.6667, 0.5, 0.1078], ["Si", 0.8333, 0.8333, 0.1078], ["Si", 0.6667, 1.0, 0.1078], ["Si", 0.8333, 0.3333, 0.1078], ["Si", 0.0, 0.6667, 0.1078], ["Si", 0.0, 0.1667, 0.1078], ["C", 0.1667, 0.6667, 0.1213], ["C", 0.3333, 0.0, 0.1213], ["C", 0.1667, 0.1667, 0.1213], ["C", 0.3333, 0.5, 0.1213], ["C", 0.5, 0.8333, 0.1213], ["C", 0.5, 0.3333, 0.1213], ["C", 0.6667, 0.6667, 0.1213], ["C", 0.8333, 0.0, 0.1213], ["C", 0.6667, 0.1667, 0.1213], ["C", 0.8333, 0.5, 0.1213], ["C", 0.0, 0.8333, 0.1213], ["C", 0.0, 0.3333, 0.1213], ["Si", 0.1667, 0.6667, 0.1618], ["Si", 0.3333, 0.0, 0.1618], ["Si", 0.1667, 0.1667, 0.1618], ["Si", 0.3333, 0.5, 0.1618], ["Si", 0.5, 0.8333, 0.1618], ["Si", 0.5, 0.3333, 0.1618], ["Si", 0.6667, 0.6667, 0.1618], ["Si", 0.8333, 0.0, 0.1618], ["Si", 0.6667, 0.1667, 0.1618], ["Si", 0.8333, 0.5, 0.1618], ["Si", 0.0, 0.8333, 0.1618], ["Si", 0.0, 0.3333, 0.1618], ["C", 1.0, 0.5, 0.1751], ["C", 0.1667, 0.8333, 0.1751], ["C", 0.0, 0.0, 0.1751], ["C", 0.1667, 0.3333, 0.1751], ["C", 0.3333, 0.6667, 0.1751], ["C", 0.3333, 0.1667, 0.1751], ["C", 0.5, 0.5, 0.1751], ["C", 0.6667, 0.8333, 0.1751], ["C", 0.5, 1.0, 0.1751], ["C", 0.6667, 0.3333, 0.1751], ["C", 0.8333, 0.6667, 0.1751], ["C", 0.8333, 0.1667, 0.1751], ["Si", 1.0, 0.5, 0.2157], ["Si", 0.1667, 0.8333, 0.2157], ["Si", 0.0, 0.0, 0.2157], ["Si", 0.1667, 0.3333, 0.2157], ["Si", 0.3333, 0.6667, 0.2157], ["Si", 0.3333, 0.1667, 0.2157], ["Si", 0.5, 0.5, 0.2157], ["Si", 0.6667, 0.8333, 0.2157], ["Si", 0.5, 1.0, 0.2157], ["Si", 0.6667, 0.3333, 0.2157], ["Si", 0.8333, 0.6667, 0.2157], ["Si", 0.8333, 0.1667, 0.2157], ["C", 0.1667, 0.6667, 0.2292], ["C", 0.3333, 0.0, 0.2292], ["C", 0.1667, 0.1667, 0.2292], ["C", 0.3333, 0.5, 0.2292], ["C", 0.5, 0.8333, 0.2292], ["C", 0.5, 0.3333, 0.2292], ["C", 0.6667, 0.6667, 0.2292], ["C", 0.8333, 0.0, 0.2292], ["C", 0.6667, 0.1667, 0.2292], ["C", 0.8333, 0.5, 0.2292], ["C", 0.0, 0.8333, 0.2292], ["C", 0.0, 0.3333, 0.2292], ["H", 0.1667, 0.6667, 0.2521], ["H", 0.3333, 0.0, 0.2521], ["H", 0.1667, 0.1667, 0.2521], ["H", 0.3333, 0.5, 0.2521], ["H", 0.5, 0.8333, 0.2521], ["H", 0.5, 0.3333, 0.2521], ["H", 0.6667, 0.6667, 0.2521], ["H", 0.8333, 0.0, 0.2521], ["H", 0.6667, 0.1667, 0.2521], ["H", 0.8333, 0.5, 0.2521], ["H", 0.0, 0.8333, 0.2521], ["H", 0.0, 0.3333, 0.2521], ["O", 0.9836, 0.7383, 0.9121], ["O", 0.5754, 0.1756, 0.8534], ["Dy", 0.4651, 0.7159, 0.7255], ["O", 0.7628, 0.0473, 0.9119], ["Dy", 0.0385, 0.2048, 0.7992], ["O", 0.2118, 0.9127, 0.8512], ["Si", 0.4363, 0.5064, 0.8177], ["O", 0.9908, 0.256, 0.6684], ["O", 0.181, 0.1244, 0.7725], ["O", 0.5925, 0.5756, 0.8019], ["O", 0.8218, 0.079, 0.823], ["Dy", 0.5388, 0.0176, 0.7614], ["O", 0.0525, 0.7311, 0.678], ["N", 0.0307, 0.0176, 0.8998], ["Dy", 0.4295, 0.9608, 0.8664], ["Dy", 0.8913, 0.5881, 0.8012], ["O", 0.799, 0.6475, 0.6216], ["Dy", 0.9983, 0.8343, 0.8715], ["O", 0.6832, 0.4139, 0.6797], ["Dy", 0.0079, 0.7022, 0.723], ["O", 0.6828, 0.1874, 0.7259], ["O", 0.4243, 0.6506, 0.8259], ["Dy", 0.6314, 0.377, 0.7238], ["O", 0.7443, 0.9826, 0.7037], ["O", 0.1538, 0.9491, 0.7306], ["O", 0.3396, 0.1915, 0.6244], ["Dy", 0.8007, 0.0236, 0.6553], ["O", 0.4096, 0.2126, 0.7389], ["O", 0.0896, 0.0974, 0.8369], ["Dy", 0.5267, 0.3788, 0.9368], ["O", 0.2932, 0.4045, 0.7982], ["Dy", 0.6137, 0.3816, 0.8706], ["Dy", 0.6806, 0.8336, 0.8136], ["Dy", 0.1432, 0.9438, 0.8072], ["O", 0.3311, 0.9965, 0.7759], ["O", 0.3972, 0.2543, 0.9003], ["Dy", 0.5363, 0.666, 0.8738], ["N", 0.9928, 0.4011, 0.7989], ["Dy", 0.8961, 0.541, 0.9364], ["O", 0.1737, 0.2467, 0.7119], ["Dy", 0.2113, 0.223, 0.8757], ["O", 0.6404, 0.5865, 0.9065], ["Dy", 0.5423, 0.3867, 0.6459], ["O", 0.59, 0.8299, 0.7694], ["O", 0.82, 0.6538, 0.9645], ["Dy", 0.9708, 0.0289, 0.7224], ["O", 0.5904, 0.8906, 0.8573], ["O", 0.6723, 0.3249, 0.621], ["O", 0.2992, 0.5887, 0.6693], ["Dy", 0.4835, 0.8362, 0.9386], ["Dy", 0.8329, 0.0231, 0.8692], ["Dy", 0.7674, 0.2585, 0.8233], ["O", 0.9932, 0.9855, 0.9626], ["O", 0.4678, 0.4992, 0.964], ["Dy", 0.214, 0.5867, 0.7911], ["O", 0.3574, 0.4008, 0.6639], ["O", 0.946, 0.1674, 0.7564], ["O", 0.681, 0.8537, 0.623], ["Dy", 0.3146, 0.3638, 0.7489], ["O", 0.4387, 0.4358, 0.8493], ["O", 0.1503, 0.3106, 0.9657], ["Dy", 0.7214, 0.6805, 0.7589], ["O", 0.5135, 0.0181, 0.9662], ["O", 0.7896, 0.469, 0.8405], ["N", 0.006, 0.5172, 0.6265], ["Dy", 0.1349, 0.4237, 0.7001], ["O", 0.4227, 0.9862, 0.9121], ["Dy", 0.1865, 0.6945, 0.6489], ["O", 0.1985, 0.371, 0.6219], ["O", 0.1265, 0.3282, 0.9034], ["O", 0.1615, 0.8358, 0.9646], ["Si", 0.2718, 0.0668, 0.7519], ["Dy", 0.9886, 0.1579, 0.9347], ["Si", 0.6309, 0.0478, 0.7031], ["O", 0.8262, 0.1778, 0.6212], ["O", 0.7212, 0.364, 0.9103], ["Dy", 0.8386, 0.3475, 0.657], ["O", 0.6833, 0.2192, 0.7824], ["Dy", 0.9615, 0.8138, 0.6481], ["O", 0.1622, 0.8515, 0.6219], ["Si", 0.3378, 0.5123, 0.6406], ["O", 0.6577, 0.1133, 0.6706], ["O", 0.9779, 0.9859, 0.6754], ["O", 0.0143, 0.4897, 0.9646], ["Dy", 0.8841, 0.3361, 0.7533], ["O", 0.7809, 0.8038, 0.8592], ["O", 0.669, 0.8309, 0.9628], ["O", 0.6764, 0.3409, 0.9647], ["Dy", 0.8167, 0.8002, 0.9328], ["O", 0.3993, 0.6696, 0.905], ["N", 0.4712, 0.9196, 0.717], ["Dy", 0.2238, 0.9906, 0.9325], ["O", 0.3424, 0.1724, 0.9626], ["O", 0.8627, 0.7905, 0.7249], ["Dy", 0.2707, 0.4957, 0.9374], ["O", 0.9582, 0.458, 0.709], ["O", 0.1204, 0.7288, 0.7977], ["Dy", 0.1536, 0.1893, 0.657], ["O", 0.8875, 0.8077, 0.798], ["O", 0.0047, 0.0187, 0.6218], ["O", 0.4848, 0.5295, 0.6204], ["N", 0.2532, 0.5469, 0.7436], ["O", 0.3403, 0.6538, 0.62], ["N", 0.3251, 0.6758, 0.9639], ["Dy", 0.6657, 0.1635, 0.934], ["O", 0.5314, 0.53, 0.7329], ["O", 0.8308, 0.1748, 0.9646], ["N", 0.8153, 0.5319, 0.755]]}, "structure_after_r2scan": {"lattice_angstrom": [[9.228, 5.328, 0.0], [-9.228, 5.328, 0.0], [0.0, 0.0, 46.7]], "sites_fractional": [["Si", 0.0003, 0.5015, 0.5907], ["Si", 0.1653, 0.8343, 0.5875], ["Si", 0.0008, 0.0034, 0.5872], ["Si", 0.1693, 0.338, 0.5866], ["Si", 0.3331, 0.6638, 0.5854], ["Si", 0.337, 0.1741, 0.5895], ["Si", 0.4989, 0.5085, 0.5852], ["Si", 0.6729, 0.8372, 0.5887], ["Si", 0.5012, 0.0014, 0.5797], ["Si", 0.6709, 0.3325, 0.5866], ["Si", 0.8214, 0.6559, 0.5876], ["Si", 0.8358, 0.1677, 0.5872], ["C", 0.1679, 0.6691, 0.5743], ["C", 0.3336, 0.004, 0.5747], ["C", 0.1696, 0.1694, 0.5743], ["C", 0.3322, 0.5006, 0.5714], ["C", 0.5018, 0.8337, 0.5742], ["C", 0.503, 0.3383, 0.5747], ["C", 0.6657, 0.67, 0.5728], ["C", 0.8352, 0.0022, 0.5733], ["C", 0.6682, 0.1664, 0.5724], ["C", 0.8345, 0.4986, 0.5735], ["C", 0.9959, 0.8309, 0.575], ["C", 0.0015, 0.3358, 0.5743], ["Si", 0.1656, 0.666, 0.5336], ["Si", 0.3327, 0.0008, 0.5327], ["Si", 0.1672, 0.1676, 0.5335], ["Si", 0.3324, 0.4994, 0.532], ["Si", 0.5007, 0.833, 0.5324], ["Si", 0.5005, 0.3347, 0.5335], ["Si", 0.6671, 0.6676, 0.5329], ["Si", 0.8341, 0.0002, 0.5332], ["Si", 0.6677, 0.1671, 0.532], ["Si", 0.834, 0.5, 0.5334], ["Si", 0.9982, 0.8318, 0.5338], ["Si", 0.0005, 0.3339, 0.5337], ["C", 0.1667, 0.5, 0.5195], ["C", 0.3333, 0.8333, 0.5195], ["C", 0.1667, 1.0, 0.5195], ["C", 0.3333, 0.3333, 0.5195], ["C", 0.5, 0.6667, 0.5195], ["C", 0.5, 0.1667, 0.5195], ["C", 0.6667, 0.5, 0.5195], ["C", 0.8333, 0.8333, 0.5195], ["C", 0.6667, 1.0, 0.5195], ["C", 0.8333, 0.3333, 0.5195], ["C", 0.0, 0.6667, 0.5195], ["C", 0.0, 0.1667, 0.5195], ["Si", 0.1667, 0.5, 0.479], ["Si", 0.3333, 0.8333, 0.479], ["Si", 0.1667, 1.0, 0.479], ["Si", 0.3333, 0.3333, 0.479], ["Si", 0.5, 0.6667, 0.479], ["Si", 0.5, 0.1667, 0.479], ["Si", 0.6667, 0.5, 0.479], ["Si", 0.8333, 0.8333, 0.479], ["Si", 0.6667, 1.0, 0.479], ["Si", 0.8333, 0.3333, 0.479], ["Si", 0.0, 0.6667, 0.479], ["Si", 0.0, 0.1667, 0.479], ["C", 0.1667, 0.6667, 0.4655], ["C", 0.3333, 0.0, 0.4655], ["C", 0.1667, 0.1667, 0.4655], ["C", 0.3333, 0.5, 0.4655], ["C", 0.5, 0.8333, 0.4655], ["C", 0.5, 0.3333, 0.4655], ["C", 0.6667, 0.6667, 0.4655], ["C", 0.8333, 0.0, 0.4655], ["C", 0.6667, 0.1667, 0.4655], ["C", 0.8333, 0.5, 0.4655], ["C", 0.0, 0.8333, 0.4655], ["C", 0.0, 0.3333, 0.4655], ["Si", 0.1667, 0.6667, 0.4251], ["Si", 0.3333, 0.0, 0.4251], ["Si", 0.1667, 0.1667, 0.4251], ["Si", 0.3333, 0.5, 0.4251], ["Si", 0.5, 0.8333, 0.4251], ["Si", 0.5, 0.3333, 0.4251], ["Si", 0.6667, 0.6667, 0.4251], ["Si", 0.8333, 0.0, 0.4251], ["Si", 0.6667, 0.1667, 0.4251], ["Si", 0.8333, 0.5, 0.4251], ["Si", 0.0, 0.8333, 0.4251], ["Si", 0.0, 0.3333, 0.4251], ["C", 1.0, 0.5, 0.4117], ["C", 0.1667, 0.8333, 0.4117], ["C", 0.0, 0.0, 0.4117], ["C", 0.1667, 0.3333, 0.4117], ["C", 0.3333, 0.6667, 0.4117], ["C", 0.3333, 0.1667, 0.4117], ["C", 0.5, 0.5, 0.4117], ["C", 0.6667, 0.8333, 0.4117], ["C", 0.5, 1.0, 0.4117], ["C", 0.6667, 0.3333, 0.4117], ["C", 0.8333, 0.6667, 0.4117], ["C", 0.8333, 0.1667, 0.4117], ["Si", 1.0, 0.5, 0.3712], ["Si", 0.1667, 0.8333, 0.3712], ["Si", 0.0, 0.0, 0.3712], ["Si", 0.1667, 0.3333, 0.3712], ["Si", 0.3333, 0.6667, 0.3712], ["Si", 0.3333, 0.1667, 0.3712], ["Si", 0.5, 0.5, 0.3712], ["Si", 0.6667, 0.8333, 0.3712], ["Si", 0.5, 1.0, 0.3712], ["Si", 0.6667, 0.3333, 0.3712], ["Si", 0.8333, 0.6667, 0.3712], ["Si", 0.8333, 0.1667, 0.3712], ["C", 0.1667, 0.6667, 0.3576], ["C", 0.3333, 0.0, 0.3576], ["C", 0.1667, 0.1667, 0.3576], ["C", 0.3333, 0.5, 0.3576], ["C", 0.5, 0.8333, 0.3576], ["C", 0.5, 0.3333, 0.3576], ["C", 0.6667, 0.6667, 0.3576], ["C", 0.8333, 0.0, 0.3576], ["C", 0.6667, 0.1667, 0.3576], ["C", 0.8333, 0.5, 0.3576], ["C", 0.0, 0.8333, 0.3576], ["C", 0.0, 0.3333, 0.3576], ["H", 0.1667, 0.6667, 0.3347], ["H", 0.3333, 0.0, 0.3347], ["H", 0.1667, 0.1667, 0.3347], ["H", 0.3333, 0.5, 0.3347], ["H", 0.5, 0.8333, 0.3347], ["H", 0.5, 0.3333, 0.3347], ["H", 0.6667, 0.6667, 0.3347], ["H", 0.8333, 0.0, 0.3347], ["H", 0.6667, 0.1667, 0.3347], ["H", 0.8333, 0.5, 0.3347], ["H", 0.0, 0.8333, 0.3347], ["H", 0.0, 0.3333, 0.3347], ["Si", 0.0036, 0.4977, 0.9999], ["Si", 0.1656, 0.831, 0.9993], ["Si", 0.9977, 0.995, 0.999], ["Si", 0.163, 0.3286, 0.0004], ["Si", 0.3285, 0.6645, 0.9994], ["Si", 0.334, 0.165, 0.999], ["Si", 0.4919, 0.4981, 0.0001], ["Si", 0.6663, 0.8311, 0.9992], ["Si", 0.5006, 0.0008, 0.0013], ["Si", 0.6683, 0.3331, 0.0005], ["Si", 0.8303, 0.6621, 0.0006], ["Si", 0.8325, 0.1668, 0.9999], ["C", 0.1649, 0.6661, 0.0137], ["C", 0.3324, 0.9991, 0.0133], ["C", 0.1657, 0.1622, 0.0125], ["C", 0.3282, 0.4971, 0.0139], ["C", 0.5001, 0.8321, 0.013], ["C", 0.4997, 0.3331, 0.0126], ["C", 0.6635, 0.6636, 0.0128], ["C", 0.8328, 0.9988, 0.0125], ["C", 0.6673, 0.1673, 0.0139], ["C", 0.8347, 0.4984, 0.0133], ["C", 0.9974, 0.8302, 0.0129], ["C", 0.9987, 0.3303, 0.0138], ["Si", 0.1663, 0.6666, 0.0537], ["Si", 0.3328, 0.9998, 0.0537], ["Si", 0.1664, 0.1655, 0.0534], ["Si", 0.3321, 0.4995, 0.0539], ["Si", 0.5, 0.8328, 0.0536], ["Si", 0.4997, 0.3331, 0.0535], ["Si", 0.6658, 0.6662, 0.0536], ["Si", 0.8333, 0.9998, 0.0534], ["Si", 0.6671, 0.1671, 0.0541], ["Si", 0.8339, 0.4998, 0.0538], ["Si", 0.9996, 0.8328, 0.0536], ["Si", 0.9998, 0.3329, 0.0539], ["C", 0.1667, 0.5, 0.0673], ["C", 0.3333, 0.8333, 0.0673], ["C", 0.1667, 1.0, 0.0673], ["C", 0.3333, 0.3333, 0.0673], ["C", 0.5, 0.6667, 0.0673], ["C", 0.5, 0.1667, 0.0673], ["C", 0.6667, 0.5, 0.0673], ["C", 0.8333, 0.8333, 0.0673], ["C", 0.6667, 1.0, 0.0673], ["C", 0.8333, 0.3333, 0.0673], ["C", 0.0, 0.6667, 0.0673], ["C", 0.0, 0.1667, 0.0673], ["Si", 0.1667, 0.5, 0.1078], ["Si", 0.3333, 0.8333, 0.1078], ["Si", 0.1667, 1.0, 0.1078], ["Si", 0.3333, 0.3333, 0.1078], ["Si", 0.5, 0.6667, 0.1078], ["Si", 0.5, 0.1667, 0.1078], ["Si", 0.6667, 0.5, 0.1078], ["Si", 0.8333, 0.8333, 0.1078], ["Si", 0.6667, 1.0, 0.1078], ["Si", 0.8333, 0.3333, 0.1078], ["Si", 0.0, 0.6667, 0.1078], ["Si", 0.0, 0.1667, 0.1078], ["C", 0.1667, 0.6667, 0.1213], ["C", 0.3333, 0.0, 0.1213], ["C", 0.1667, 0.1667, 0.1213], ["C", 0.3333, 0.5, 0.1213], ["C", 0.5, 0.8333, 0.1213], ["C", 0.5, 0.3333, 0.1213], ["C", 0.6667, 0.6667, 0.1213], ["C", 0.8333, 0.0, 0.1213], ["C", 0.6667, 0.1667, 0.1213], ["C", 0.8333, 0.5, 0.1213], ["C", 0.0, 0.8333, 0.1213], ["C", 0.0, 0.3333, 0.1213], ["Si", 0.1667, 0.6667, 0.1618], ["Si", 0.3333, 0.0, 0.1618], ["Si", 0.1667, 0.1667, 0.1618], ["Si", 0.3333, 0.5, 0.1618], ["Si", 0.5, 0.8333, 0.1618], ["Si", 0.5, 0.3333, 0.1618], ["Si", 0.6667, 0.6667, 0.1618], ["Si", 0.8333, 0.0, 0.1618], ["Si", 0.6667, 0.1667, 0.1618], ["Si", 0.8333, 0.5, 0.1618], ["Si", 0.0, 0.8333, 0.1618], ["Si", 0.0, 0.3333, 0.1618], ["C", 1.0, 0.5, 0.1751], ["C", 0.1667, 0.8333, 0.1751], ["C", 0.0, 0.0, 0.1751], ["C", 0.1667, 0.3333, 0.1751], ["C", 0.3333, 0.6667, 0.1751], ["C", 0.3333, 0.1667, 0.1751], ["C", 0.5, 0.5, 0.1751], ["C", 0.6667, 0.8333, 0.1751], ["C", 0.5, 1.0, 0.1751], ["C", 0.6667, 0.3333, 0.1751], ["C", 0.8333, 0.6667, 0.1751], ["C", 0.8333, 0.1667, 0.1751], ["Si", 1.0, 0.5, 0.2157], ["Si", 0.1667, 0.8333, 0.2157], ["Si", 0.0, 0.0, 0.2157], ["Si", 0.1667, 0.3333, 0.2157], ["Si", 0.3333, 0.6667, 0.2157], ["Si", 0.3333, 0.1667, 0.2157], ["Si", 0.5, 0.5, 0.2157], ["Si", 0.6667, 0.8333, 0.2157], ["Si", 0.5, 1.0, 0.2157], ["Si", 0.6667, 0.3333, 0.2157], ["Si", 0.8333, 0.6667, 0.2157], ["Si", 0.8333, 0.1667, 0.2157], ["C", 0.1667, 0.6667, 0.2292], ["C", 0.3333, 0.0, 0.2292], ["C", 0.1667, 0.1667, 0.2292], ["C", 0.3333, 0.5, 0.2292], ["C", 0.5, 0.8333, 0.2292], ["C", 0.5, 0.3333, 0.2292], ["C", 0.6667, 0.6667, 0.2292], ["C", 0.8333, 0.0, 0.2292], ["C", 0.6667, 0.1667, 0.2292], ["C", 0.8333, 0.5, 0.2292], ["C", 0.0, 0.8333, 0.2292], ["C", 0.0, 0.3333, 0.2292], ["H", 0.1667, 0.6667, 0.2521], ["H", 0.3333, 0.0, 0.2521], ["H", 0.1667, 0.1667, 0.2521], ["H", 0.3333, 0.5, 0.2521], ["H", 0.5, 0.8333, 0.2521], ["H", 0.5, 0.3333, 0.2521], ["H", 0.6667, 0.6667, 0.2521], ["H", 0.8333, 0.0, 0.2521], ["H", 0.6667, 0.1667, 0.2521], ["H", 0.8333, 0.5, 0.2521], ["H", 0.0, 0.8333, 0.2521], ["H", 0.0, 0.3333, 0.2521], ["O", 0.9697, 0.7244, 0.9116], ["O", 0.5716, 0.1205, 0.855], ["Dy", 0.4747, 0.6755, 0.7279], ["O", 0.7612, 0.0343, 0.912], ["Dy", 0.0411, 0.161, 0.7998], ["O", 0.2134, 0.8691, 0.8524], ["Si", 0.4332, 0.4666, 0.819], ["O", 0.9991, 0.2387, 0.6675], ["O", 0.1855, 0.0824, 0.7736], ["O", 0.5922, 0.5397, 0.8045], ["O", 0.8262, 0.0374, 0.823], ["Dy", 0.54, 0.9757, 0.7612], ["O", 0.0434, 0.7053, 0.6781], ["N", 0.0267, 0.0074, 0.9005], ["Dy", 0.4194, 0.9011, 0.87], ["Dy", 0.8969, 0.5413, 0.803], ["O", 0.7883, 0.631, 0.622], ["Dy", 0.0042, 0.8281, 0.8711], ["O", 0.684, 0.3907, 0.6804], ["Dy", 0.0004, 0.6642, 0.7229], ["O", 0.6847, 0.1508, 0.7268], ["O", 0.4155, 0.608, 0.8265], ["Dy", 0.6323, 0.3374, 0.7244], ["O", 0.762, 0.9635, 0.7031], ["O", 0.1514, 0.9058, 0.7316], ["O", 0.3458, 0.1875, 0.6244], ["Dy", 0.8122, 0.0103, 0.6545], ["O", 0.4088, 0.1687, 0.7389], ["O", 0.091, 0.0519, 0.8386], ["Dy", 0.5238, 0.3681, 0.9367], ["O", 0.2928, 0.3599, 0.7993], ["Dy", 0.5948, 0.3206, 0.8687], ["Dy", 0.6788, 0.7939, 0.8151], ["Dy", 0.1482, 0.8971, 0.8081], ["O", 0.3326, 0.9515, 0.7759], ["O", 0.3837, 0.2253, 0.902], ["Dy", 0.53, 0.6373, 0.8747], ["N", 0.9929, 0.3578, 0.8001], ["Dy", 0.8862, 0.5304, 0.9365], ["O", 0.1774, 0.2159, 0.7109], ["Dy", 0.2073, 0.2053, 0.876], ["O", 0.6136, 0.5814, 0.9124], ["Dy", 0.5557, 0.3901, 0.6457], ["O", 0.5872, 0.7883, 0.7707], ["O", 0.8223, 0.6517, 0.9649], ["Dy", 0.9732, 0.9925, 0.7218], ["O", 0.5911, 0.8542, 0.855], ["O", 0.6728, 0.3136, 0.621], ["O", 0.2901, 0.5677, 0.6691], ["Dy", 0.487, 0.8298, 0.94], ["Dy", 0.825, 0.9933, 0.8701], ["Dy", 0.762, 0.2086, 0.8233], ["O", 0.991, 0.9861, 0.9631], ["O", 0.4684, 0.4896, 0.9651], ["Dy", 0.2178, 0.5445, 0.7919], ["O", 0.3618, 0.3915, 0.6641], ["O", 0.9565, 0.1324, 0.7567], ["O", 0.6806, 0.8435, 0.6229], ["Dy", 0.3112, 0.3192, 0.7492], ["O", 0.4339, 0.3976, 0.8509], ["O", 0.1534, 0.3163, 0.9652], ["Dy", 0.7249, 0.6355, 0.7619], ["O", 0.5117, 0.0123, 0.9664], ["O", 0.7742, 0.4107, 0.8397], ["N", 0.0034, 0.5084, 0.6267], ["Dy", 0.1412, 0.3988, 0.7003], ["O", 0.4286, 0.9791, 0.9132], ["Dy", 0.1857, 0.68, 0.6493], ["O", 0.1986, 0.3594, 0.622], ["O", 0.1402, 0.3242, 0.9035], ["O", 0.1658, 0.839, 0.9647], ["Si", 0.2725, 0.0236, 0.7524], ["Dy", 0.9913, 0.1567, 0.9349], ["Si", 0.6384, 0.015, 0.7031], ["O", 0.8258, 0.1672, 0.6214], ["O", 0.7072, 0.3505, 0.9097], ["Dy", 0.8393, 0.3278, 0.6562], ["O", 0.6857, 0.1772, 0.7823], ["Dy", 0.9648, 0.7959, 0.6469], ["O", 0.1679, 0.8437, 0.6226], ["Si", 0.3362, 0.4997, 0.6405], ["O", 0.6626, 0.0872, 0.6713], ["O", 0.9875, 0.965, 0.6752], ["O", 0.0073, 0.4897, 0.9651], ["Dy", 0.8872, 0.2958, 0.7538], ["O", 0.7762, 0.7728, 0.8625], ["O", 0.6709, 0.8283, 0.9636], ["O", 0.6759, 0.3367, 0.9646], ["Dy", 0.8214, 0.7995, 0.9332], ["O", 0.3992, 0.688, 0.9013], ["N", 0.4838, 0.8797, 0.7171], ["Dy", 0.2359, 0.9936, 0.9322], ["O", 0.3431, 0.1697, 0.9632], ["O", 0.8565, 0.7534, 0.7269], ["Dy", 0.2923, 0.4923, 0.9363], ["O", 0.9612, 0.4274, 0.7105], ["O", 0.1258, 0.6839, 0.7993], ["Dy", 0.1632, 0.1735, 0.6568], ["O", 0.8944, 0.7611, 0.8013], ["O", 0.0045, 0.0099, 0.6223], ["O", 0.4844, 0.5237, 0.6205], ["N", 0.2607, 0.5079, 0.7448], ["O", 0.3389, 0.6448, 0.6203], ["N", 0.3227, 0.6627, 0.9634], ["Dy", 0.6631, 0.153, 0.9338], ["O", 0.5342, 0.4851, 0.7359], ["O", 0.8305, 0.1706, 0.9644], ["N", 0.8179, 0.4918, 0.7567]]}, "definitions": "The barrier for holes is the channel's valence edge less the insulator's, and that for electrons is the insulator's conduction edge less the channel's. By our own rule, the glass's valence edge passes over one filled level for every 20 anions, which in oxides usually puts it 0.2 to 0.7 eV under the highest, and with nitrogen can put it further. Its conduction edge passes over up to as many empty levels that are spread over fewer than ten atoms.", "run_times": ["r²SCAN and HSE06 on the channel's crystal in our DFT code (8 atoms): 8 s on 16 vCPUs (Intel Xeon).", "melt, quench and vibrations of the glass with PET-MAD, 6 runs (99 atoms): 1,351 to 1,722 s each on 4 vCPUs (AMD EPYC).", "r²SCAN relaxation of the glass in our DFT code, 6 runs (99 atoms): 320 to 994 s each on 16 vCPUs (Intel Xeon).", "levels of the glass in our DFT code, once with HSE06 and twice with dielectric-dependent PBE0, 6 runs (99 atoms): 494 to 2,097 s each on 16 vCPUs (Intel Xeon).", "melt and quench of the insulator on the channel with PET-MAD, 10 runs (276 atoms): 872 to 1,793 s each on 16 vCPUs (AMD EPYC, Intel Xeon).", "r²SCAN relaxation of the stack in our DFT code, 10 runs (372 atoms): 273 to 887 s each on 16 vCPUs (AMD EPYC, Intel Xeon)."]}